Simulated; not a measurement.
{"formula": "C16H18N2O3S", "space_group": "P-1", "property": "Bader charges", "method": {"name": "r²SCAN+rVV10, with Bader's analysis of the density", "program": "our DFT code", "known_error": "In our tests on over 100 crystals, our DFT code's and VASP's mean charges of an element differed by 0.01 e in the median, and by about 0.3 e at most, in perchlorates, where our DFT code's match a calculation with all the electrons."}, "notes": ["Sites are numbered by element in the order of the structure's list, and are given only where an element's atoms differ by 0.05 e or more.", "A Bader charge is not an oxidation state: in a salt it's usually smaller, and in an alloy it also counts how the atoms share the space.", "Our own script averages the atoms' charges, and gives any maximum of the density on a bond between two like atoms of a non-metal or metalloid to those atoms.", "The remaining notes are on the crystal's structure and ground state.", "In a crystal of molecules, the gap in r²SCAN+rVV10 was typically 35 to 45% narrower than by G₀W₀ in our tests."], "values": {"mean_charges_e": {"C": 0.25, "H": 0.05, "O": -1.19, "N": -0.82, "S": 0.18}, "charges_of_unlike_sites_e": {"C1": -0.03, "C2": -0.01, "C3": -0.04, "C4": -0.01, "C5": 0.01, "C6": -0.04, "C7": 1.63, "C8": 0.43, "C9": 0.43, "C10": 0.03, "C11": 1.43, "C12": 0.42, "C13": -0.14, "C14": 0.01, "C15": -0.04, "C16": -0.02, "H1": 0.06, "H2": 0.09, "H3": 0.01, "H4": 0.05, "H5": 0.07, "H6": 0.04, "H7": 0.07, "H8": 0.06, "H9": 0.05, "H10": 0.09, "H11": 0.03, "H12": 0.03, "H13": 0.06, "H14": 0.05, "H15": 0.07, "H16": 0.08, "H17": 0.01, "H18": 0.05, "O1": -1.24, "O2": -1.15, "O3": -1.19, "N1": -0.91, "N2": -0.74}, "mean_basin_volumes_Å3": {"C": 9.3, "H": 6.5, "O": 15.9, "N": 11.8, "S": 25.6}}, "structure": {"cell": {"a": 7.263, "b": 9.021, "c": 12.18, "alpha": 81.43, "beta": 72.8, "gamma": 74.11}, "sites": [["C", "2i", 0.0748, 0.0563, 0.1424], ["C", "2i", 0.1023, 0.9125, 0.2025], ["C", "2i", 0.1744, 0.0735, 0.0265], ["C", "2i", 0.2205, 0.5207, 0.8833], ["C", "2i", 0.2139, 0.3361, 0.3634], ["C", "2i", 0.2321, 0.7849, 0.1453], ["C", "2i", 0.2401, 0.4178, 0.6033], ["C", "2i", 0.2414, 0.4068, 0.7992], ["C", "2i", 0.2447, 0.479, 0.3926], ["C", "2i", 0.2531, 0.517, 0.4968], ["C", "2i", 0.2641, 0.6256, 0.2004], ["C", "2i", 0.274, 0.6731, 0.4769], ["C", "2i", 0.2904, 0.966, 0.4816], ["C", "2i", 0.3012, 0.947, 0.9672], ["C", "2i", 0.3289, 0.8028, 0.028], ["C", "2i", 0.4019, 0.9651, 0.8411], ["H", "2i", 0.0269, 0.8451, 0.8135], ["H", "2i", 0.0221, 0.8984, 0.292], ["H", "2i", 0.0762, 0.6036, 0.8961], ["H", "2i", 0.1146, 0.3547, 0.8213], ["H", "2i", 0.1161, 0.3605, 0.3068], ["H", "2i", 0.1492, 0.1864, 0.9802], ["H", "2i", 0.1526, 0.2729, 0.4427], ["H", "2i", 0.1617, 1.0016, 0.4467], ["H", "2i", 0.2331, 0.4619, 0.9667], ["H", "2i", 0.2883, 0.0535, 0.5349], ["H", "2i", 0.3372, 0.5833, 0.8519], ["H", "2i", 0.3206, 0.0663, 0.799], ["H", "2i", 0.3549, 0.2633, 0.3181], ["H", "2i", 0.3765, 0.3136, 0.7913], ["H", "2i", 0.4256, 0.9479, 0.4108], ["H", "2i", 0.4264, 0.7018, 0.9847], ["H", "2i", 0.4112, 0.8637, 0.7989], ["H", "2i", 0.4466, 1.0228, 0.1735], ["O", "2i", 0.2184, 0.2864, 0.6175], ["O", "2i", 0.2528, 0.4917, 0.6877], ["O", "2i", 0.2935, 0.5116, 0.1495], ["N", "2i", 0.2621, 0.6074, 0.3182], ["N", "2i", 0.281, 0.7263, 0.3693], ["S", "2i", 0.2824, 0.7915, 0.5746]], "relaxed_in": "r²SCAN+rVV10", "starting_structure": "a measured one from the Crystallography Open Database"}, "ground_state": {"method": "r²SCAN+rVV10", "program": "our DFT code", "energy_above_hull_meV_per_atom": 193, "magnetic_order": "none"}, "notes_on_the_results": {"notes": ["The remaining notes are on the crystal's structure and ground state.", "Its volume ends 8% smaller than in the measured structure from which it began. The calculation leaves out thermal and zero-point expansion."]}, "run_times": {"this_property": ["Our DFT code, r²SCAN+rVV10 single point with Bader charges (80 atoms, 60 k-points): 45 s on 16 vCPUs (Intel Xeon)."]}}